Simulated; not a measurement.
{"formula": "Ba2ZrF8", "space_group": "Pnma", "property": "band gap", "method": {"name": "HSE06, without phonons or spin–orbit coupling, but for the values that name the coupling", "program": "dft"}, "notes": ["HSE06's band edges were sought on its k-mesh, at points where the ground state's bands lie at or near their edges, and where its own levels pointed to a narrower gap. So a place that symmetry doesn't fix is usually taken from those bands, and is only rough.", "Coordinates of k are in the reciprocal axes of the conventional cell."], "values": {"band_gap_eV": 8.47, "gap_type": "direct", "valence_top_at": "near k = (0, 0, 0.28)", "conduction_bottom_at": "near k = (0, 0, 0.28)", "least_direct_gap_eV": 8.47, "band_gap_with_spin_orbit_eV": 8.46}, "structure": {"cell": {"a": 9.696, "b": 5.609, "c": 11.921}, "sites": [["Ba", "4c", 0.0547, 0.25, 0.1604], ["Ba", "4c", 0.1389, 0.25, 0.5585], ["Zr", "4c", 0.2574, 0.25, 0.8586], ["F", "4c", 0.3524, 0.25, 0.0254], ["F", "4c", 0.3649, 0.25, 0.692], ["F", "8d", 0.0923, 0.0115, 0.363], ["F", "8d", 0.1428, 0.0153, 0.9621], ["F", "8d", 0.1575, 0.0103, 0.7539]], "relaxed_in": "r²SCAN", "starting_structure": "a calculated one from the Materials Project"}, "ground_state": {"method": "r²SCAN", "program": "dft", "energy_above_hull_meV_per_atom": 0, "band_gap_eV": 6.91, "magnetic_order": "none"}, "notes_on_the_results": {"notes": ["The conduction bands are as low at Γ, to within 0.01 eV.", "The gap with spin–orbit coupling is HSE06's, less the 0.01 eV that the coupling takes from the gap in r²SCAN on this structure."], "on_the_method": {"known_error": "In our tests on 19 halides to which it gave over 6 eV, HSE06 was 2 eV narrower than the measured gap on average."}}, "run_times": {"this_property": ["HSE06 single point with band energies (44 atoms, 8 k-points, bands at 7 k-points): 34 s on 32 vCPUs (AMD EPYC).", "r²SCAN+SOC single point with band energies (44 atoms, 16 k-points, with a search for the band edges over many further k-points): 60 s on 16 vCPUs (AMD EPYC).", "Together these used 34 vCPU-minutes.", "Of these, the runs added for a study of the band edges with spin–orbit coupling (methods run: r²SCAN+SOC) used 16 vCPU-minutes.", "A calculation may also rest on runs that weren't added for it."]}}